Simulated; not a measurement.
{"formula": "Rb2SiTe3", "space_group": "C2/m", "property": "relaxed structure and formation energy", "method": {"name": "r²SCAN+rVV10", "program": "dft"}, "notes": ["A learned potential took the relaxation's first steps, and DFT finished it. No distortion of lower symmetry was looked for, except any that an order of spins or orbitals brings, so the crystal may be unstable against one.", "The values with spin–orbit coupling rest on a further run, with no atom moved. All the others leave it out.", "The hull is built from a list of measured and predicted phases of these elements, in the same method. Most of those were relaxed by a learned potential and then loosely by DFT, which in a few left the potential's cell as it was.", "A label such as Rb1 counts that element's sites, in the structure's order.", "The formation energy is relative to bcc Rb, diamond Si and trigonal Te.", "Our list of phases has no other structure of this formula, so none was compared.", "Without spin–orbit coupling, a narrow gap in r²SCAN+rVV10 of a compound of Sb, Te, Hg or Tl can be too wide as well as too narrow."], "values": {"formation_energy_eV_per_atom": -0.791, "energy_above_hull_meV_per_atom": 10, "cohesive_energy_eV_per_atom": 3.12, "band_gap_eV": 1.06, "gap_is_direct": false, "least_direct_gap_eV": 1.21, "density_g_per_cm3": 4.01, "volume_Å3_per_atom": 40.19, "magnetic_order": "none", "formation_energy_with_spin_orbit_eV_per_atom": -0.786, "band_gap_with_spin_orbit_eV": 1.06, "least_direct_gap_with_spin_orbit_eV": 1.16, "dimensions_of_bonding": 3, "is_polar": false, "nearest_neighbours_Å": {"Si–Te": 2.46, "Rb–Te": 3.58}, "neighbours": {"Rb1": "7 Te at 3.58 to 3.87 Å", "Rb2": "7 Te at 3.62 to 4.22 Å [2 more Te at 4.53 Å]", "Si": "4 Te (2 at 2.46 and 2 at 2.58 Å) [SiTe₄ tetrahedron, angles 94 to 118°]", "Te1": "2 Si at 2.58 Å (86° apart) and 4 Rb (2 at 3.87 and 2 at 4.22 Å)", "Te2": "1 Si at 2.46 Å and 5 Rb at 3.58 to 3.82 Å", "Te3": "1 Si at 2.46 Å and 5 Rb at 3.65 to 3.80 Å"}, "shortest_distances_of_other_pairs_Å": {"Si–Si": 3.52}, "lowest_mixture_of_other_formulas": [{"formula": "Rb3SiTe3", "space_group": "C2/m", "share_of_atoms": 0.467, "formation_energy_eV_per_atom": -0.982, "structure_is_by_analogy": true}, {"formula": "Rb2Si2Te5", "space_group": "C2/c", "share_of_atoms": 0.3, "formation_energy_eV_per_atom": -0.585, "structure_is_by_analogy": true}, {"formula": "Rb2SiTe4", "space_group": "P2_1/c", "share_of_atoms": 0.233, "formation_energy_eV_per_atom": -0.715, "structure_is_by_analogy": true}], "energy_above_that_mixture_meV_per_atom": 10}, "structure": {"cell": {"a": 14.522, "b": 7.557, "c": 10.514, "beta": 123.28}, "sites": [["Rb", "4i", 0.0907, 0, 0.3724], ["Rb", "4i", 0.3074, 0, 0.1767], ["Si", "4i", 0.3812, 0, 0.8141], ["Te", "4g", 0, 0.2498, 0], ["Te", "4i", 0.1972, 0, 0.7729], ["Te", "4i", 0.3917, 0, 0.5883]], "relaxed_in": "r²SCAN+rVV10", "before_relaxation": {"source": "a calculated one from the Open Quantum Materials Database", "space_group": "C2/m", "cell": {"a": 15.084, "b": 7.678, "c": 10.901, "beta": 124.5}, "sites": [["Rb", "4i", 0.0907, 0, 0.379], ["Rb", "4i", 0.3086, 0, 0.1789], ["Si", "4i", 0.3828, 0, 0.8182], ["Te", "4g", 0, 0.2505, 0], ["Te", "4i", 0.2022, 0, 0.7769], ["Te", "4i", 0.3902, 0, 0.5962]]}}, "notes_on_the_results": {"notes": ["Through its 4 Te, Si shares an edge with 1 Si. That count leaves out Rb.", "The relaxed crystal is itself among the listed phases, one built by analogy with a form of Rb₂SiS₃.", "No moments survive from a start with parallel spins.", "The band gap is indirect, from Γ to the zone-boundary point k = (1, 0, −0.5). The least direct gap lies at the zone-boundary point k = (1, 0, −0.5). Here k is in the reciprocal axes of the conventional cell."], "on_the_method": {"known_error": "On compounds with a large volume per atom in our tests, it missed measured formation enthalpies by 0.06 eV per atom and volumes by 1.7% on average. Its competing phases and elements may have used any of our builds. Put on one zero, their energies agreed within 0.13 meV per atom in nine of ten, but about one magnetic run in fifty ended in another state."}}, "run_times": {"relaxation_and_ground_state": ["The learned potential PET-MAD, first guess at the structure, which DFT may not use (12 atoms): 13 s on 4 vCPUs (AMD EPYC).", "r²SCAN+rVV10 single point, 2 runs (12 atoms): 9 s (16 k-points) and 15 s (24 k-points, spin-polarised) on 4 vCPUs.", "r²SCAN+rVV10 relaxation, 2 runs (12 atoms): 13 s (96 k-points, 2 steps) and 16 s (24 k-points, 7 steps) on 16 vCPUs.", "r²SCAN+rVV10 single point with band energies, 2 runs (12 atoms, 24 k-points): 9 s (bands at 24 k-points) and 25 s (bands at 60 k-points) on 16 vCPUs (Intel Xeon).", "r²SCAN+rVV10+SOC single point with band energies (12 atoms, 16 k-points, bands at 8 k-points): 21 s on 16 vCPUs (Intel Xeon).", "Together these used 25 vCPU-minutes."]}}